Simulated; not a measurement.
{"formula": "Ba4Cu3Ge20", "space_group": "Pm-3n", "property": "sound speeds, the Debye temperature, and rough estimates of the thermal conductivity", "method": {"name": "Christoffel's equation for sound, starting from the crystal as relaxed in BEEF-vdW", "program": "VASP 6.6.1", "in_general": "The elastic constants, from strained cells in the ground state's own method, give the speeds and the Debye temperature. Cahill's model gives the conductivity of a glass, and Slack's formula a rough one for the crystal, with no scattering calculated and the anharmonicity guessed from Poisson's ratio. In our test on 51 measured crystals, with r²SCAN's elastic constants, Slack's was typically off by a factor of 2.6, either way. The ground state's own program gives the stresses. Our own scripts fit the elastic constants to them, and apply the published formulas."}, "structure": {"cell": {"a": 10.9}, "sites": [["Ba", "2a", 0, 0, 0], ["Ba", "6c", 0.25, 0, 0.5], ["Cu", "6d", 0.25, 0.5, 0], ["Ge", "16i", 0.1828, 0.1828, 0.1828], ["Ge", "24k", 0, 0.1187, 0.3164]], "relaxed_in": "BEEF-vdW", "starting_structure": "a measured one from the Crystallography Open Database"}, "values": {"longitudinal_sound_speed_of_a_polycrystal_in_km/s": null, "shear_sound_speed_of_a_polycrystal_in_km/s": null, "Debye_mean_of_the_sound_speeds_in_km/s": null, "highest_sound_speed_in_any_direction_in_km/s": null, "lowest_sound_speed_in_any_direction_in_km/s": null, "acoustic_impedance_of_a_polycrystal_in_MRayl": null, "Debye_temperature_from_the_elastic_constants_in_K": null, "least_lattice_thermal_conductivity_at_300_K_by_Cahill's_model_in_W/(m_K)": null, "lattice_thermal_conductivity_at_300_K_by_Slack's_formula_in_W/(m_K)": null}, "notes_on_the_results": {"notes": ["Sound, from the elastic constants by VASP's BEEF-vdW: not settled, since a strained cell's calculation failed."]}, "run_times": {"this_calculation": ["The learned potential PET-OMat, finite-difference Hessian to precondition DFT's relaxation (54 atoms): 13 s on 4 vCPUs (Intel Xeon).", "VASP, BEEF-vdW relaxation in a fixed cell for the elastic constants, unfinished (54 atoms, 6×6×6 k-mesh): 10 h on 32 vCPUs (AMD EPYC).", "Together these used 320 vCPU-hours."]}}